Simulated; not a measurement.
{"formula": "MgV6O15", "space_group": "Cm", "property": "electric field gradients and quadrupole couplings", "method": {"name": "r²SCAN+U (U = 1 eV on V)", "program": "dft", "known_error": "In our tests on 74 crystals, none a known magnet or with a U, 83 quadrupole couplings lay typically 10% from the measured ones, but small ones can be far off, and in four salts with nearly degenerate d orbitals Fe's Mössbauer splittings were mostly 1.6 to 3 times too large."}, "notes": ["The gradients are for atoms at rest. Vzz is the tensor's principal value of largest size. A coupling is the size of eQVzz/h, for the isotope's tabulated quadrupole moment Q (Stone, IAEA, INDC(NDS)-0833, 2021). A site's number counts its element's sites in the structure's order.", "The gradients are those of the magnetic state, whose order, uneven filling of the orbitals or slight distortion can give a site a gradient or an asymmetry that the structure's symmetry forbids. Where it makes a site's atoms differ, the largest is given. An NQR line leaves out the hyperfine field of that order, which would split it.", "The remaining notes are on the crystal's structure and ground state.", "r²SCAN+U can choose the wrong magnetic order, or give one to a crystal that really has none.", "A U can give moments to a compound with one d electron that really has none, as it does the metal SrVO₃, and VO₂, whose ions really pair."], "caution": "Some of these results are doubtful; see the notes after them.", "values": {"sites": {"Mg": {"Vzz_1e21_V_per_m2": -2.38, "asymmetry": 0.3, "isotope": "25Mg", "quadrupole_coupling_size_MHz": 11.5, "highest_NQR_line_MHz": 3.38}, "V1": {"Vzz_1e21_V_per_m2": -2.41, "asymmetry": 0.53, "Vzz_axis": "at 15° to its shortest bond (to O)", "isotope": "51V", "quadrupole_coupling_size_MHz": 3.03, "highest_NQR_line_MHz": 0.631}, "V2": {"Vzz_1e21_V_per_m2": 8.25, "asymmetry": 0.3, "Vzz_axis": "towards a neighbouring O", "isotope": "51V", "quadrupole_coupling_size_MHz": 10.4, "highest_NQR_line_MHz": 2.2}, "V3": {"Vzz_1e21_V_per_m2": 5.36, "asymmetry": 0.86, "Vzz_axis": "at 77° to its shortest bond (to O)", "isotope": "51V", "quadrupole_coupling_size_MHz": 6.74, "highest_NQR_line_MHz": 1.33}, "V4": {"Vzz_1e21_V_per_m2": 3.36, "asymmetry": 0.89, "Vzz_axis": "along a", "isotope": "51V", "quadrupole_coupling_size_MHz": 4.22, "highest_NQR_line_MHz": 0.828}, "V5": {"Vzz_1e21_V_per_m2": -2.58, "asymmetry": 0.36, "Vzz_axis": "along c", "isotope": "51V", "quadrupole_coupling_size_MHz": 3.25, "highest_NQR_line_MHz": 0.687}, "V6": {"Vzz_1e21_V_per_m2": 3.68, "asymmetry": 0.72, "Vzz_axis": "towards a neighbouring O", "isotope": "51V", "quadrupole_coupling_size_MHz": 4.63, "highest_NQR_line_MHz": 0.936}, "O1": {"Vzz_1e21_V_per_m2": -0.81, "asymmetry": 0.24, "isotope": "17O", "quadrupole_coupling_size_MHz": 0.504, "highest_NQR_line_MHz": 0.149}, "O2": {"Vzz_1e21_V_per_m2": 5.58, "asymmetry": 0.98, "isotope": "17O", "quadrupole_coupling_size_MHz": 3.46, "highest_NQR_line_MHz": 0.918}, "O3": {"Vzz_1e21_V_per_m2": 1.44, "asymmetry": 0.41, "isotope": "17O", "quadrupole_coupling_size_MHz": 0.89, "highest_NQR_line_MHz": 0.259}, "O4": {"Vzz_1e21_V_per_m2": 4.17, "asymmetry": 0.98, "isotope": "17O", "quadrupole_coupling_size_MHz": 2.58, "highest_NQR_line_MHz": 0.685}, "O5": {"Vzz_1e21_V_per_m2": 4.24, "asymmetry": 0.59, "isotope": "17O", "quadrupole_coupling_size_MHz": 2.62, "highest_NQR_line_MHz": 0.742}, "O6": {"Vzz_1e21_V_per_m2": 3.29, "asymmetry": 0.87, "isotope": "17O", "quadrupole_coupling_size_MHz": 2.04, "highest_NQR_line_MHz": 0.551}, "O7": {"Vzz_1e21_V_per_m2": 3.25, "asymmetry": 0.86, "isotope": "17O", "quadrupole_coupling_size_MHz": 2.01, "highest_NQR_line_MHz": 0.544}, "O8": {"Vzz_1e21_V_per_m2": -4.08, "asymmetry": 0.0, "isotope": "17O", "quadrupole_coupling_size_MHz": 2.52, "highest_NQR_line_MHz": 0.757}, "O9": {"Vzz_1e21_V_per_m2": -3.72, "asymmetry": 0.73, "isotope": "17O", "quadrupole_coupling_size_MHz": 2.3, "highest_NQR_line_MHz": 0.636}, "O10": {"Vzz_1e21_V_per_m2": -4.16, "asymmetry": 0.32, "isotope": "17O", "quadrupole_coupling_size_MHz": 2.57, "highest_NQR_line_MHz": 0.757}, "O11": {"Vzz_1e21_V_per_m2": -2.66, "asymmetry": 0.84, "isotope": "17O", "quadrupole_coupling_size_MHz": 1.64, "highest_NQR_line_MHz": 0.446}, "O12": {"Vzz_1e21_V_per_m2": 2.73, "asymmetry": 0.86, "isotope": "17O", "quadrupole_coupling_size_MHz": 1.69, "highest_NQR_line_MHz": 0.458}, "O13": {"Vzz_1e21_V_per_m2": -2.67, "asymmetry": 0.18, "isotope": "17O", "quadrupole_coupling_size_MHz": 1.65, "highest_NQR_line_MHz": 0.493}, "O14": {"Vzz_1e21_V_per_m2": 0.21, "asymmetry": 0.13, "isotope": "17O", "quadrupole_coupling_size_MHz": 0.133, "highest_NQR_line_MHz": 0.04}, "O15": {"Vzz_1e21_V_per_m2": -3.25, "asymmetry": 0.08, "isotope": "17O", "quadrupole_coupling_size_MHz": 2.01, "highest_NQR_line_MHz": 0.603}}}, "structure": {"cell": {"a": 15.172, "b": 3.616, "c": 10.023, "beta": 102.16}, "sites": [["Mg", "2a", -0.0423, 0, 0.0245], ["V", "2a", 0.0896, 0, 0.5831], ["V", "2a", 0.153, 0, 0.2683], ["V", "2a", 0.299, 0, 0.5437], ["V", "2a", 0.5163, 0, 0.7807], ["V", "2a", 0.7412, 0, 0.0954], ["V", "2a", 0.7552, 0, 0.7721], ["O", "2a", 0.046, 0, 0.1991], ["O", "2a", 0.0473, 0, 0.7675], ["O", "2a", 0.1654, 0, 0.4636], ["O", "2a", 0.2121, 0, 0.1143], ["O", "2a", 0.2311, 0, 0.7308], ["O", "2a", 0.3244, 0, 0.399], ["O", "2a", 0.4179, 0, 0.6741], ["O", "2a", 0.4989, 0, 0.9444], ["O", "2a", 0.6047, 0, 0.6476], ["O", "2a", 0.6911, 0, 0.2584], ["O", "2a", 0.6974, 0, 0.9199], ["O", "2a", 0.7873, 0, 0.5907], ["O", "2a", 0.8503, 0, 0.1187], ["O", "2a", 0.8571, 0, 0.8595], ["O", "2a", 0.9956, 0, 0.4822]], "relaxed_in": "r²SCAN+U (U = 1 eV on V)", "starting_structure": "a calculated one from the Materials Project"}, "ground_state": {"method": "r²SCAN+U", "program": "dft", "energy_above_hull_meV_per_atom": 44, "magnetic_order": "ferromagnetic", "kind_of_order_is_decided_in_this_method": false}, "notes_on_the_results": {"notes": ["By Löwdin's projections, V2's d orbitals hold 3.23 electrons, and dxy + dx²−y² − (dxz + dyz)/2 − dz² is +0.31, with z along the axis of Vzz; V3's d orbitals hold 3.23 electrons, and dxy + dx²−y² − (dxz + dyz)/2 − dz² is +0.10, with z along the axis of Vzz; V6's d orbitals hold 3.20 electrons, and dxy + dx²−y² − (dxz + dyz)/2 − dz² is +0.06, with z along the axis of Vzz. These counts move charge from anions to cations, so they compare only between sites with like neighbours, and to about 0.03 electron. A positive imbalance makes Vzz more positive, but uneven p orbitals, which aren't counted, often outweigh it.", "At Mg, O1, O2, O3, O4, O5, O6, O7, O8, O9, O10, O11, O12, O13, O14 and O15, a coarser mesh of k-points may change the gradient by up to a quarter, or by 0.04 × 10²¹ V/m² where it is small.", "Where the asymmetry is near 1, Vzz's sign and axis say little.", "The remaining notes are on the crystal's structure and ground state.", "The crystal's relaxation moved far from the starting structure.", "The magnetic order is undecided, since the lowest states are too close to rank with confidence.", "The electrons with a U may settle in several states, and this is the lowest that a search found in this cell.", "The ground state's Fermi level lies about 0.9 eV above a gap of about 1.2 eV, with 2 electrons between them for every 22 atoms.", "The crystal comes out as a metal with its U, which suits insulators: a U favours moments, and an order of charges or orbitals that would open a gap can be missed."]}, "run_times": {"this_property": ["r²SCAN+U single point with electric field gradients, 2 runs (22 atoms, spin-polarised): 1.7 min (405 k-points) and 3.0 min (864 k-points) on 16 vCPUs (AMD EPYC).", "r²SCAN+U single point (22 atoms, 480 k-points, spin-polarised): 2.7 min on 16 vCPUs (AMD EPYC).", "Together these used 2.0 vCPU-hours."]}}